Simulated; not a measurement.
{"formula": "TcH3C2O2Cl2", "space_group": "P-1", "property": "band gap and magnetic moments under pressure", "method": {"name": "r²SCAN+rVV10, from cells of slightly less and more volume with the shape and atoms relaxed, at 0 K", "program": "dft", "known_error": "In our tests of r²SCAN on nine mostly stiff crystals without moments, the gap's dE/d ln V was on average 1.0 eV from the measured one and its dE/dP 7 meV per GPa, though a soft crystal's error per GPa can be many times that, and those tests say nothing of a magnet's slopes."}, "notes": ["Its molecules, chains or layers are only weakly bound to one another, so the modulus, and any slope per GPa, is rough.", "The remaining notes are on the crystal's structure and ground state.", "Without a U, the gap in r²SCAN+rVV10 of a compound with moments on an open d shell can be several times too narrow.", "r²SCAN+rVV10 can choose the wrong magnetic order, or give one to a crystal that really has none."], "caution": "Some of these results are doubtful; see the notes after them.", "values": {"gap_slope_with_pressure_meV_per_GPa": -50.8, "gap_slope_with_log_volume_eV": 0.68, "least_direct_gap_slope_with_log_volume_eV": 0.69, "log_moment_slope_with_log_volume": 0.14, "hydrostatic_bulk_modulus_GPa": 13.5}, "structure": {"cell": {"a": 6.096, "b": 6.379, "c": 8.077, "alpha": 111.21, "beta": 97, "gamma": 108.58}, "sites": [["Tc", "2i", 0.1638, 0.0239, 0.4586], ["H", "2i", 0.2379, 0.7792, -0.031], ["H", "2i", 0.5219, 0.7583, 0.9555], ["H", "2i", 0.3416, 0.6225, 0.0777], ["C", "2i", 0.2158, 0.432, 0.7895], ["C", "2i", 0.3398, 0.6641, 0.9578], ["O", "2i", 0.0068, 0.6922, 0.2401], ["O", "2i", 0.3324, 0.3535, 0.6783], ["Cl", "2i", 0.135, 0.2025, 0.2613], ["Cl", "2i", 0.355, 0.8554, 0.6101]], "relaxed_in": "r²SCAN+rVV10", "starting_structure": "a measured one from the Crystallography Open Database"}, "ground_state": {"method": "r²SCAN+rVV10", "program": "dft", "energy_above_hull_meV_per_atom": 75, "band_gap_eV": 1.63, "magnetic_order": "antiferromagnetic"}, "notes_on_the_results": {"notes": ["With 2% less and more volume (steps of 0.02 in ln V), and the shape and atoms relaxed, in the same magnetic order, the pressure changes by +0.30 and −0.24 GPa, which is a bulk modulus of 13.5 GPa. Each 1% of volume changes a by 0.15%, b by 0.45% and c by 0.50%, and the angles too.", "The r²SCAN+rVV10 gap changes by −14 meV when squeezed and by +13 meV when stretched, so dE/d ln V is 0.68 eV and dE/dP is −50.8 meV per GPa.", "The least direct gap changes by −15 meV when squeezed and by +13 meV when stretched, so its dE/d ln V is 0.69 eV and its dE/dP is −51.3 meV per GPa.", "The integral of the spin density's size, which is 0.14 μB per atom, changes by −0.32% when squeezed and by +0.23% when stretched, so d ln m/d ln V is 0.14.", "A slope of under 1 eV in the volume is within the method's error, so even its sign is unsure."]}, "run_times": {"this_property": ["r²SCAN+rVV10 relaxation in a fixed cell, 11 runs (40 atoms, 80 k-points, spin-polarised): from 25 s (1 step) to 2.1 min (7 steps) on 16 vCPUs, summing to 14 min.", "r²SCAN+rVV10 single point with band energies, 3 runs (40 atoms, 80 k-points, spin-polarised): from 32 s (bands at 49 k-points) to 41 s (bands at 65 k-points) on 16 vCPUs (AMD EPYC), summing to 1.8 min.", "Together these used 4.1 vCPU-hours."]}}